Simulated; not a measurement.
{"formula": "NaBa3Pu2O9", "space_group": "Cm", "property": "refractive index and optical absorption", "method": {"name": "r²SCAN by independent particles, moved to HSE06's gap, without excitons, local fields, phonons or spin–orbit coupling", "program": "dft", "known_error": "We have no test on magnets, and in our tests on 54 other crystals with direct gaps over 1.2 eV, it missed the refractive index measured below the gap by 3% on average."}, "notes": ["Spin–orbit coupling, which is left out, splits a partly filled f shell, and may change the gap and this spectrum markedly.", "The onsets share the error of HSE06's gap. We have no test on such magnets, and in our tests on four magnetic dioxides of actinides HSE06 missed the measured gap by 0.3 eV on average.", "The remaining notes are on the crystal's structure and ground state.", "A partly filled 5f shell has several states in r²SCAN, and a calculation can end in one that is up to 0.1 eV per atom above the lowest, with another gap and another ranking of the magnetic orders. An order of the 5f electrons can distort a crystal far more here than it really does: in our tests it strained a cubic one by 3.5%.", "r²SCAN puts the filled 5f levels of plutonium too high and the empty ones too low, so the real gap may be much wider than r²SCAN's, as it was by 1.5 to 2 eV in our tests of three dioxides.", "r²SCAN can choose the wrong magnetic order, or give one to a crystal that really has none."], "caution": "Some of these results are doubtful; see the notes after them.", "structure": {"cell": {"a": 10.571, "b": 6.061, "c": 7.54, "beta": 90.84}, "sites": [["Na", "2a", 0, 0, 0], ["Ba", "2a", 0.005, 0, 0.4938], ["Ba", "2a", 0.3428, 0, 0.8538], ["Ba", "2a", 0.6718, 0, 0.1501], ["Pu", "2a", 0.3371, 0, 0.335], ["Pu", "2a", 0.6709, 0, 0.6652], ["O", "2a", 0.1631, 0, 0.2105], ["O", "2a", 0.5329, 0, 0.4649], ["O", "2a", 0.8053, 0, 0.8467], ["O", "4b", 0.073, 0.2673, 0.799], ["O", "4b", 0.2755, 0.2524, 0.5269], ["O", "4b", 0.3979, 0.2371, 0.1685]], "relaxed_in": "r²SCAN", "starting_structure": "a calculated one from the Alexandria database"}, "values": {"refractive_index_at_long_wavelengths": 2.08, "electronic_permittivity": 4.31, "refractive_index_at_589_nm": 2.17, "refractive_index_at_589_nm_by_polarisation": {"at 31° from a": 2.13, "along b": 2.13, "at 32° from c": 2.24}, "birefringence_at_long_wavelengths": 0.062, "birefringence_at_589_nm": 0.111, "abbe_number": null, "onset_of_direct_absorption_at_1_per_μm_eV": 2.62, "onset_above_band_gap_eV": 0.08, "onset_of_direct_absorption_at_10_per_μm_eV": 2.73, "direct_absorption_at_589_nm_per_μm": 0, "efficiency_of_an_ideal_solar_cell_0.5_μm_thick_by_direct_absorption_percent": 9.1}, "ground_state": {"method": "r²SCAN", "program": "dft", "energy_above_hull_meV_per_atom": 42, "magnetic_order": "antiferromagnetic"}, "notes_on_the_results": {"notes": ["Every transition is moved up by 1.82 eV, which makes the least direct gap 2.56 eV, as in HSE06. The band gap in HSE06 is 2.53 eV, and without phonons nothing is absorbed between the two.", "The transition across r²SCAN's least direct gap is forbidden or nearly so: its Kane energy 2|p|²/m is under 0.01 eV. No transition at that point up to 3.0 eV higher has a mean Kane energy of 1 eV.", "Some polarisation reaches 1 per μm at 2.60 eV, and at 2.96 eV all of them do, a spread of 0.36 eV. The first polarisation lies at 36° from c and the last at 35° from a, 90° apart. In between, the strongest absorption falls back to 1.2 per μm, at 2.83 eV.", "Up to 10 eV, the mean ε₂, smoothed by 0.1 eV, has peaks of 0.81 at 2.7 eV, 1.0 at 3.3 eV, 2.6 at 5.1 eV and 5.3 at 7.8 eV.", "The mean index rises by 0.1530 from 656 to 486 nm, for an Abbe number of 7.6, which doesn't count, since the crystal absorbs at or near those wavelengths.", "Sunlight (AM1.5G) offers 5.8 mA/cm² above the band gap of 2.53 eV, of which a film 500 nm thick on a mirror, with no reflection at its front, absorbs 4.4. With only the radiative loss of a perfect absorber with that gap, a film's efficiency would be 9.1%. That is as uncertain as the absorption near the edge.", "The shift exceeds the gap that it corrects, so the strength of the absorption near the edge is uncertain. Where that absorption is strong, the index is uncertain too, even at long wavelengths. In a magnet one shift for all transitions is crude, and those within an ion's own shell, which colour many such crystals, are missing. With Pu, spin–orbit coupling could lower the edge by anything from almost nothing to about 1.2 eV, and no value from this spectrum is corrected for that. If p, d or f levels of Pu form a band edge, spin–orbit coupling mixes them, which can brighten a weak or forbidden transition, though not one that parity forbids, and can shrink the spread between polarisations. r²SCAN misplaces the f levels of Pu, so the transitions from or to them are unreliable.", "The remaining notes are on the crystal's structure and ground state.", "The crystal's relaxation began in space group P-3m1 with 15 atoms in the primitive cell, and didn't keep that symmetry.", "The ground state's moments on plutonium are the spins alone, without the orbital moments that spin–orbit coupling brings. The real moments on plutonium, and their order, may be quite different, or they may vanish."]}, "run_times": {"this_property": ["HSE06 single point with band energies, 2 runs (30 atoms, 24 k-points, bands at 4 k-points, spin-polarised): 18 to 24 min each on 32 vCPUs (Intel Xeon).", "PBEsol+U single point, 2 runs (30 atoms, 9 k-points, spin-polarised): 54 to 59 s each on 4 vCPUs (Intel Xeon).", "PBEsol+U search for the lowest filling of the orbitals (30 atoms, 9 k-points, spin-polarised, light settings): 13 min on 4 vCPUs (Intel Xeon).", "r²SCAN single point with independent-particle optics, 2 runs (30 atoms, 72 k-points, spin-polarised): 1.8 min (1 k-point for the optics, 118 empty bands) and 69 min (177 empty bands, k·p interpolation between the k-points) on 16 vCPUs.", "Together these used 42 vCPU-hours."]}}